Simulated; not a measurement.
{"material": "amorphous Fe₅₆Co₂₀B₁₆Si₈", "nominal_atomic_percent": {"B": 16.0, "Co": 20.0, "Fe": 56.0, "Si": 8.0}, "how_its_cells_were_made": "The learned potential PET-OMat-S 1.0 cooled 4 melts of about 100 atoms (starting temperature 2700 to 3000 K) at 74 to 83 K/ps, with its pressure corrected to DFT's, to 45% of their starting temperature, and then to 300 K in a few ps. VASP, in r²SCAN at one k-point, with collinear spin from a ferromagnetic start, then relaxed each glass's atoms and volume at 0 K. So fast a quench leaves more disorder than a real glass has, and the composition may really crystallise or unmix.", "cell": "Number 1 of 4. One cell's values scatter about the glass's.", "atoms_in_the_cell": {"B": 16, "Co": 20, "Fe": 56, "Si": 8}, "structure": {"method": "A learned potential's quench, relaxed in r²SCAN by VASP.", "cubic_cell_side_angstrom": 10.22, "positions_angstrom": {"B": [[9.77, 6.37, 9.38], [6.22, 1.2, 0.14], [6.01, 6.24, 8.77], [9.94, 10.1, 9.14], [9.96, 0.97, 3.43], [7.56, 1.29, 1.48], [6.85, 7.8, 8.41], [9.35, 4.28, 5.33], [8.3, 5.52, 6.19], [4.06, 9.17, 9.28], [2.8, 6.59, 8.33], [2.15, 9.85, 4.41], [2.16, 9.96, 6.24], [8.9, 3.79, 3.61], [4.61, 2.9, 8.27], [8.58, 8.73, 2.02]], "Co": [[4.79, 7.63, 7.92], [8.16, 0.3, 3.09], [7.21, 7.17, 1.73], [1.76, 8.11, 5.44], [0.49, 0.53, 5.31], [7.79, 6.12, 9.8], [1.89, 6.51, 1.6], [9.34, 2.38, 2.04], [3.87, 0.4, 3.39], [1.76, 1.17, 7.64], [0.72, 6.86, 3.57], [8.97, 2.16, 4.82], [5.02, 3.05, 0.02], [0.56, 3.05, 6.37], [6.17, 5.69, 6.7], [3.39, 4.69, 0.68], [0.34, 1.83, 9.82], [2.6, 1.47, 5.28], [7.36, 7.47, 5.93], [7.13, 4.21, 4.75]], "Fe": [[5.59, 3.46, 6.59], [5.53, 7.7, 0.09], [1.61, 0.7, 2.53], [3.24, 3.31, 6.47], [9.62, 6.9, 1.37], [0.89, 2.89, 3.94], [1.95, 10.17, 9.73], [8.78, 6.01, 4.06], [4.21, 5.06, 8.58], [6.06, 9.33, 6.65], [3.83, 9.62, 1.13], [5.02, 7.39, 5.06], [6.53, 1.76, 8.34], [6.65, 4.26, 8.68], [4.01, 9.46, 5.46], [7.61, 8.22, 3.77], [0.09, 4.82, 2.49], [0.91, 6.85, 7.51], [3.04, 7.57, 10.07], [7.14, 2.5, 3.21], [2.73, 8.67, 7.73], [3.4, 6.13, 6.42], [6.79, 9.6, 1.25], [8.34, 8.48, 10.02], [10.22, 9.06, 3.48], [9.42, 1.3, 7.37], [4.39, 1.12, 7.01], [4.14, 1.05, 9.42], [5.13, 3.85, 2.47], [5.44, 1.33, 2.02], [3.17, 2.06, 1.24], [5.12, 2.13, 4.71], [1.41, 5.51, 9.73], [2.47, 4.58, 2.83], [2.56, 2.99, 9.09], [5.3, 8.57, 2.89], [1.07, 5.3, 5.33], [7.24, 3.1, 0.6], [8.06, 3.43, 6.79], [8.2, 9.48, 7.83], [0.4, 9.29, 7.32], [8.76, 7.13, 7.72], [9.81, 10.12, 1.13], [5.73, 5.33, 0.59], [9.67, 4.86, 7.81], [0.57, 8.15, 9.57], [4.42, 4.7, 4.69], [7.01, 1.43, 5.98], [9.51, 4.48, 0.19], [8.52, 9.84, 5.45], [4.27, 6.56, 2.12], [7.81, 4.81, 2.1], [6.2, 6.01, 3.53], [8.23, 0.86, 9.82], [6.04, 9.72, 9.09], [2.87, 8.46, 3.15]], "Si": [[8.69, 2.95, 8.93], [1.43, 8.74, 1.45], [6.15, 10.21, 4.28], [2.92, 6.46, 4.16], [1.85, 4.72, 7.57], [9.74, 7.69, 5.53], [3.28, 2.63, 3.5], [1.25, 3.42, 1.05]]}}, "density": {"method": "The volume that VASP's r²SCAN gave after the learned potential's quench.", "known_error": "Against 31 measured amorphous metals it was 3% high on average, and its root-mean-square error in a change was 9%.", "g_per_cm3": 7.32}}